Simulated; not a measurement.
{"formula": "Cu2InAlTe4", "space_group": "I-4", "property": "point defect", "of": {"defect": "Mg on In's site"}, "method": {"name": "r²SCAN+rVV10 supercell at one k-point, searched from several starting structures in PBEsol, corrected for its size, and set against HSE06's band edges", "program": "VASP 6.6.1, with our DFT code for the band edges and the permittivity, and pydefect 0.10.1 for the correction", "known_error": "Twenty-four acceptors' levels were 0.26 eV from measured ones on average, and mostly too deep; formation energies were 0.5 eV off for Schottky and Frenkel pairs, nearly all in halides, and a like calculation of neutral oxygen vacancies was 0.8 eV off."}, "notes": ["Charges from +1 to −1 were calculated, in a supercell of 48 atoms whose images lie 11.4 Å apart. There, at one mean-value k-point, away from Γ, VASP relaxed six defect structures with PBEsol, and then, with r²SCAN+rVV10, the best at each charge that the defect held. A relaxation stops, often at its first step in the second functional, once it is predicted to gain under 4 meV more in the first or 8 meV in the second, and that gain is counted. One that runs out of steps may have up to 50 meV left. The size correction (after Kumagai and Oba) uses a static permittivity of 11.6 to 11.9 by axis.", "Only the nearest neighbours are listed, so longer bonds may be left out.", "The remaining notes are on the crystal's structure and ground state.", "r²SCAN+rVV10 puts Cu's and Ag's filled d levels too high, so such a compound's gap is typically 0.6 to 1.1 eV too narrow, and can close.", "With spin–orbit coupling a gap in r²SCAN+rVV10 is usually too narrow, so it needn't be nearer the real one than the gap without."], "structure": {"cell": {"a": 6.106, "c": 12.182}, "sites": [["Cu", "2a", 0, 0, 0], ["Cu", "2c", 0, 0.5, 0.25], ["In", "2b", 0, 0, 0.5], ["Al", "2d", 0, 0.5, 0.75], ["Te", "8g", 0.2286, 0.2372, 0.1303]], "relaxed_in": "r²SCAN+rVV10", "starting_structure": "a calculated one, made by putting other elements into a structure from the Materials Project or the Crystallography Open Database and relaxing it with the learned potential PET-OMat"}, "values": {"host_band_gap_eV": 1.55, "stable_charges": [0, -1], "transition_levels": [{"charges": "0/-1", "above_valence_band_eV": 0.05, "below_conduction_band_eV": 1.5, "kind": "shallow acceptor"}], "formation_energy_with_fermi_level_at_valence_band_top_eV": {"0": 0.62, "-1": 0.67}, "formation_energy_with_fermi_level_in_mid_gap_eV": -0.1, "growth_for_these_energies": {"favours_the_defect": "most", "chemical_potentials_from_elements_at_0_K_eV": {"Mg": -1.97, "In": -1.09}, "in_equilibrium_with": ["solid CuAlTe₂ from the Materials Project", "solid Cu₅Te₄ from our own calculations", "solid MgTe from the Materials Project", "solid MgTe₂ from the Materials Project"]}}, "ground_state": {"method": "r²SCAN+rVV10", "program": "our DFT code", "energy_above_hull_meV_per_atom": 2, "magnetic_order": "none"}, "notes_on_the_results": {"notes": ["Aligned by the mean electrostatic potential, HSE06's valence-band top lies 0.43 eV below r²SCAN+rVV10's, and its conduction-band bottom 0.13 eV above r²SCAN+rVV10's, whose gap is 0.99 eV with the supercell's settings. These values leave out spin–orbit coupling, which narrows the ground state's gap by 0.18 eV. Unless it is said below, a deep level stays put while those edges move, so its depth changes by that edge's shift.", "The level (0/−1) is shallow: no deeper state of its hole was found by a search that began in PBEsol, and a hydrogen-like model with a calculated band mass of 0.51 free-electron masses binds it by roughly 0.051 eV.", "At a charge of −1, it has 4 Te at 2.75 Å, where In had 4 Te at 2.80 Å.", "These energies put the crystal 2 meV per atom above its competing phases of other formulas, which is within the functional's error, so it is taken as level with them, which narrows the chemical potentials' range or fixes them.", "With the Fermi level less than 0.88 eV below the conduction-band bottom its energy is below zero, so it would form until it had pushed the Fermi level back."]}, "run_times": {"this_property": ["Our DFT code, r²SCAN single point, 2 runs (8 atoms): 8 s (4×4×4 k-mesh) and 15 s (200 k-points) on 4 vCPUs (AMD EPYC).", "Our DFT code, r²SCAN single point with band energies, 3 runs (8 atoms): from 12 s (4×4×4 k-mesh, bands at 23 k-points) to 22 s (4×4×4 k-mesh, bands at 62 k-points) on 4 vCPUs (AMD EPYC), summing to 46 s.", "Our DFT code, HSE06 single point with band energies (8 atoms, 75 k-points, bands at 2 k-points): 67 s on 16 vCPUs (AMD EPYC).", "Our DFT code, r²SCAN DFPT Γ-point phonons, permittivity and Born charges with their ground state (8 atoms, 5×5×5 k-mesh, 7×7×7 k-mesh for the density and further k-points of its own for the field's response): 89 s on 16 vCPUs (AMD EPYC).", "pydefect, finite-size charge corrections, 5 runs: 2 s each on 4 vCPUs (Intel Xeon), summing to 10 s.", "Its runs, timed or not, include those on the perfect crystal, and any on an element, but not those behind its hull of competing phases."]}}